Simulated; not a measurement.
{"formula": "Ru2MnGa", "space_group": "Fm-3m", "property": "the formation energy and the cohesive energy", "method": {"name": "the RPA on formation and cohesion, starting from the crystal as relaxed in r²SCAN", "program": "VASP 6.6.1", "as_run": ["VASP calculated the energy by the RPA, with exact exchange, on r²SCAN's orbitals, for the structure that r²SCAN relaxed, and moved no atom."], "by_quantity": ["formation energy: RPA; from α-Mn", "cohesive energy: RPA"], "in_general": "Exact exchange plus correlation in the random-phase approximation (RPA), on r²SCAN's orbitals, for the relaxed crystal, its elements and most free atoms, without vibrations. It takes metals and magnets. In our tests it missed 41 measured formation enthalpies by 0.05 eV per atom on average, and r²SCAN by 0.07. Twelve light insulators' cohesive energies were 0.1 to 0.4 eV per atom below the measurements in Goldzak et al. (2022). VASP gives the exchange and correlation energies. In a second check, our DFT code repeats them for the crystal and most elements, but no free atom. Our own scripts combine and extrapolate runs with several cutoffs, k-meshes, boxes and frozen cores.", "caveats": ["In our two tests on magnetic alloys the RPA was no surer than r²SCAN: both came within 0.02 eV per atom of CoPt's measured formation enthalpy, and bound FePt about 0.1 too strongly.", "The error is judged from the changes with the k-mesh and from tests against a second program. The cohesive energy's error also has an allowance for the free atoms, which is largest, and partly a guess, for an open d shell. Both errors leave out the RPA's own error.", "The RPA's orbitals, r²SCAN's and not PBEsol's, were chosen here partly because they matched measured energies and volumes slightly better, in tests that may have included this crystal."]}, "notes": ["VASP calculated the energy by the RPA, with exact exchange, on r²SCAN's orbitals, for the structure that r²SCAN relaxed, and moved no atom.", "In our two tests on magnetic alloys the RPA was no surer than r²SCAN: both came within 0.02 eV per atom of CoPt's measured formation enthalpy, and bound FePt about 0.1 too strongly.", "Each code has its own such shift, which cancels in a formation energy as far as the atoms keep their elements' moments.", "The exact exchange has a correction for the frozen outer core of Ga, from separate runs with and without those shells in the valence.", "The error is judged from the changes with the k-mesh and from tests against a second program. The cohesive energy's error also has an allowance for the free atoms, which is largest, and partly a guess, for an open d shell. Both errors leave out the RPA's own error. The calculations went as far as 64 k-points for Ru₂MnGa, with reduced cutoffs on the finest mesh."], "values": {"formation_energy_by_the_RPA_in_eV_per_atom": "-0.3 (from α-Mn)", "cohesive_energy_by_the_RPA_in_eV_per_atom": 4.88}, "structure": {"cell": {"a": 5.958}, "sites": [["Ru", "8c", 0.25, 0.25, 0.25], ["Mn", "4a", 0, 0, 0], ["Ga", "4b", 0.5, 0.5, 0.5]], "relaxed_in": "r²SCAN", "starting_structure": "a calculated one from the Materials Cloud three-dimensional crystals database, as copied in the data set Massive Atomic Diversity"}, "notes_on_the_results": {"notes": ["Formation energy by the RPA: −0.30 ± 0.04 eV per atom, from hcp Ru (space group P6_3/mmc), α-Mn (space group I-43m) and α-Ga (space group Cmce), whose energies were found beforehand. That form of Mn is over our size limit for this set-up of the RPA, so its energy is taken as that of antiferromagnetic γ-Mn (space group I4/mmm), less the 64 meV per atom by which PBE puts that above it. r²SCAN makes the moments of metallic Mn too large, so the magnetic part of its energy is the RPA's on PBEsol's orbitals, which in VASP lowers the metal's energy by 0.03 eV for each Mn atom. Solid Ru and Ga are as r²SCAN+rVV10 relaxed them, and Mn as PBE did.", "r²SCAN itself gives a formation energy of −0.337 eV per atom, from antiferromagnetic δ-Mn (space group Im-3m, lower in r²SCAN than its usual form). From the RPA's forms of the elements it would give about −0.37.", "Cohesive energy by the RPA: 4.88 ± 0.14 eV per atom, from free atoms, without zero-point motion. For comparison, it gives 6.6 ± 0.3 for hcp Ru, 2.46 for α-Mn and 2.72 for α-Ga, in eV per atom.", "r²SCAN itself gives a cohesive energy of 5.00 eV per atom.", "Ru₂MnGa was run with spin, in the magnetic order that it was relaxed in, and r²SCAN's orbitals give it up to 3.0 μB on an atom.", "The energy of Ru₂MnGa is lowered by an estimated 0.01 eV per atom, in step with its pure elements' when their magnetism is taken from PBEsol's orbitals, which give truer moments."], "on_the_method": {"uncertainty_of_the_calculation": {"formation energy": "0.04 eV per atom", "cohesive energy": "0.14 eV per atom"}}}, "run_times": {"this_calculation": ["Choice of k-meshes: 1 s on 4 vCPUs (AMD EPYC).", "VASP, r²SCAN ground state, 2 runs (8 atoms, spin-polarised): 36 s (2×2×2 k-mesh) and 82 min (18×18×18 k-mesh) on 16 vCPUs (Intel Xeon).", "VASP, RPA@r²SCAN total energy with its ground state (8 atoms, 2×2×2 k-mesh, 540 eV cutoff, all bands, 360 eV response cutoff, spin-polarised): 54 min on 32 vCPUs (Intel Xeon).", "VASP, EXX@r²SCAN energy with its ground state, 2 runs (8 atoms, 3×3×3 k-mesh, spin-polarised): 5.9 to 6.2 min each on 16 vCPUs (AMD EPYC).", "VASP, RPA@r²SCAN total energy at reduced cutoffs with its ground state (8 atoms, 2×2×2 k-mesh, 400 eV cutoff, bands to 220 eV, 150 eV response cutoff, spin-polarised): 4.3 min on 16 vCPUs (Intel Xeon).", "VASP, RPA@r²SCAN total energy at reduced cutoffs with its ground state, 2 runs (8 atoms, 400 eV cutoff, bands to 220 eV, 150 eV response cutoff, spin-polarised): 15 min (3×3×3 k-mesh) and 51 min (4×4×4 k-mesh) on 32 vCPUs (AMD EPYC).", "Together these used 91 vCPU-hours."]}}